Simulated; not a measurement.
{"material": "amorphous SiO₂/largely crystalline HfO₂ with an oxide layer of 75% U and 25% Te", "family": "dipole layers between amorphous silica and largely crystalline hafnia", "design": {"dopant": "Te", "codopant": "U", "share": 75}, "added_cations_1e14_per_cm2": {"Te": 1.81, "U": 5.44}, "method": "Learned potentials made this structure. NEP89 quenched the two films, and PET-MAD relaxed them, and then, with every mass set to 25 u, melted the middle of the stack at 5000 K, held it at 3200 K for 4.5 ps, cooled it to 1400 K in 9 ps and then to 100 K, and relaxed it. r²SCAN at 500 eV (PAW, Γ point, dipole correction) then relaxed it for up to 12 steps, towards 0.12 eV/Å. Atoms tagged 0 stayed where the potentials put them, and those tagged 2 moved as one body. The undoped stacks' and crystalline oxides' values were calculated beforehand in the DFT code, with the same PAW files. A threshold shift is the vacuum step of a blank, which is the same stack with a layer of HfO₂, less this stack's.", "check_against_measurements": "This method missed its check: for six elements, differences between mean shifts were 0.32 V off, where 0.25 was allowed and predicting no change gives 0.44. That supports a large change's direction, and not its size. The other quantities are unchecked. No measured shift was compared for Te. No measured shift was compared for U.", "limits": "There is no silicon channel, gate metal or fixed charge, and the layer was put at the interface by hand. The potentials have no explicit long-range electrostatics. PET-MAD's energies favour large dipoles more than r²SCAN's do, so it probably exaggerates differences between layers. The slab's free faces can set its gap. The melt's height is fixed by an assumed volume for each oxide, which the added thickness mostly repeats.", "note": "This is one small glass. Its step scatters from glass to glass by 0.6 to 1.2 V, depending on the layer, so only the mean of many is a prediction. A state's shares are as the DFT code divides it among the atoms, and another division would give other shares.", "zero_of_the_shifts": "The blank only adds HfO₂ to HfO₂, which should shift nothing, yet its vacuum step lies 0.26 ± 0.05 V from that of the stack with no layer, for an unknown cause. So the zero of these shifts is unsure by about that much, and those from the blank were mostly more negative than the measured ones.", "threshold_shift_of_all_cells_V": {"mean": -0.305, "standard_error": 0.071, "cells": 121, "mean_from_the_stack_with_no_layer": -0.029}, "r2SCAN": {"vacuum_step_hafnia_less_silica_eV": -1.985, "slab_gap_eV": 1.598, "highest_filled_state_shares": {"O": 0.74, "Si": 0.02, "Hf": 0.0, "U": 0.24, "Te": 0.0}, "lowest_empty_state_shares": {"O": 0.11, "Si": 0.0, "Hf": 0.0, "U": 0.89, "Te": 0.0}, "threshold_shift_V": 0.709, "largest_force_left_eV_per_angstrom": 0.083, "dopants": {"Te": {"effective_coordination_number": 2.98, "oxygen_bond_angstrom": 1.899, "share_of_its_oxygens_on_Si": 0.0, "share_of_its_oxygens_on_Hf": 0.67}, "U": {"effective_coordination_number": 3.94, "oxygen_bond_angstrom": 1.979, "share_of_its_oxygens_on_Si": 0.27, "share_of_its_oxygens_on_Hf": 0.31}}, "Si_O_Si_bridges": 43, "oxygens_on_one_Si": 10, "O_O_bonds": 0}, "structure_from_the_learned_potentials": {"cell_angstrom": [10.5, 10.5, 31.0], "elements": "O O O O O O Si O Si Si Si O O O O O Si Si Si O O O O O O Si Si Si O O O Si O O O O Si O O O O Si O O O O Si Si O O Si Si O O Si O O O O O Si Si Si Si O O O Si O O O Si O O Hf O O Hf Hf Hf O O O Hf O O O O Hf O O O Hf O O Hf O O O O Hf O Hf O O Hf O O O O O O Hf Hf Hf O Hf Hf O O O Hf Hf O Hf O O O Hf O Hf O O O O O O O O Hf Hf O O Hf O U O U U O O Te O O O O O U O U O O O Te O O O U O O O O O O", "tags": "010001100100101110101101100111011110100001101111011100001100000110101010222211121121122122122121222111221222211122111111122211121211212121222211111111111111111111111111111111", "positions_angstrom": [[2.609, 7.785, 8.477], [9.723, 2.696, 9.938], [5.663, 5.964, 8.694], [4.306, 8.141, 6.528], [8.296, 1.01, 6.365], [7.298, 0.593, 12.956], [9.853, 1.095, 9.958], [8.242, 5.737, 7.689], [5.286, 4.387, 8.627], [10.468, 5.966, 11.257], [10.488, 8.053, 6.642], [6.395, 3.799, 7.618], [5.454, 2.174, 12.098], [2.153, 3.563, 5.908], [5.296, 3.797, 10.114], [1.737, 9.384, 10.201], [2.389, 4.659, 11.412], [8.825, 5.439, 6.202], [1.303, 8.048, 9.384], [3.838, 4.085, 7.965], [1.682, 4.265, 10.007], [3.145, 3.223, 11.631], [0.274, 1.742, 6.198], [4.283, 1.431, 9.871], [6.625, 6.236, 12.334], [6.728, 1.001, 6.695], [0.624, 3.317, 6.443], [3.223, 0.821, 13.911], [7.725, 6.973, 9.979], [6.162, 10.336, 10.7], [6.477, 1.127, 8.323], [5.452, 0.417, 9.387], [6.938, 5.86, 19.261], [8.661, 0.325, 10.691], [9.254, 3.796, 16.717], [6.797, 8.0, 7.712], [0.193, 3.908, 9.513], [1.538, 8.068, 6.124], [9.853, 0.628, 8.393], [2.889, 5.972, 6.453], [6.051, 10.086, 6.271], [2.902, 8.435, 16.688], [0.628, 0.93, 10.938], [4.785, 4.361, 5.548], [10.19, 5.872, 15.046], [3.421, 5.89, 11.403], [5.974, 1.404, 13.398], [1.457, 10.204, 11.596], [9.567, 6.902, 5.904], [9.788, 5.139, 10.051], [7.49, 10.213, 11.598], [7.744, 7.102, 11.605], [9.976, 4.324, 5.873], [4.895, 9.647, 8.593], [7.15, 6.618, 8.506], [6.222, 2.207, 5.711], [2.276, 0.227, 15.065], [0.908, 7.089, 10.607], [7.487, 4.775, 5.439], [0.604, 3.731, 7.997], [3.409, 4.463, 6.431], [5.507, 8.925, 7.274], [6.265, 3.812, 5.998], [4.476, 2.656, 10.932], [4.842, 0.353, 13.988], [0.049, 7.833, 8.294], [0.657, 9.292, 12.67], [2.859, 7.511, 6.893], [9.28, 6.63, 12.146], [9.984, 9.557, 6.293], [7.751, 8.681, 11.984], [9.77, 0.587, 6.786], [8.846, 3.513, 23.547], [1.853, 8.764, 23.554], [7.096, 10.178, 24.032], [3.596, 1.118, 25.561], [0.132, 4.8, 21.952], [10.267, 0.776, 20.339], [1.863, 3.715, 21.463], [5.348, 2.265, 25.135], [6.835, 7.416, 21.44], [5.541, 5.636, 15.096], [3.602, 8.809, 25.512], [1.592, 0.856, 16.854], [6.432, 8.573, 17.102], [1.85, 6.042, 23.744], [7.099, 6.369, 25.556], [0.508, 5.722, 18.022], [7.098, 4.928, 24.031], [1.849, 3.514, 23.549], [1.802, 4.068, 19.477], [5.351, 3.511, 23.548], [3.598, 10.177, 24.035], [1.693, 7.192, 20.304], [8.848, 8.762, 23.55], [9.102, 6.15, 18.74], [0.1, 6.368, 25.558], [5.347, 0.79, 23.746], [7.099, 1.119, 25.557], [9.391, 8.161, 17.88], [0.346, 3.555, 17.969], [0.144, 1.626, 18.616], [8.847, 2.266, 25.132], [3.6, 3.56, 25.506], [4.239, 7.24, 21.135], [1.85, 7.513, 25.136], [1.849, 0.792, 23.746], [0.098, 1.12, 25.559], [3.6, 6.367, 25.557], [8.392, 1.9, 20.621], [9.375, 7.071, 20.43], [3.639, 4.767, 21.847], [0.098, 10.179, 24.035], [3.599, 4.928, 24.03], [8.594, 8.514, 21.439], [1.307, 2.729, 16.482], [5.444, 5.626, 21.025], [2.35, 5.981, 18.931], [6.173, 2.596, 14.519], [3.429, 4.501, 16.563], [4.198, 8.639, 15.709], [5.349, 7.514, 25.132], [1.848, 2.265, 25.134], [0.098, 8.81, 25.51], [5.355, 8.781, 21.451], [3.572, 9.864, 21.836], [7.156, 4.672, 21.829], [8.848, 0.789, 23.744], [1.844, 8.77, 21.401], [5.347, 8.762, 23.547], [6.996, 0.651, 19.912], [0.226, 2.333, 21.458], [5.349, 6.04, 23.742], [4.752, 1.33, 16.598], [7.096, 8.811, 25.507], [2.193, 7.133, 13.729], [7.098, 3.562, 25.508], [2.93, 2.012, 21.334], [0.096, 3.561, 25.505], [0.098, 4.929, 24.031], [8.849, 7.514, 25.135], [8.849, 6.041, 23.744], [0.018, 9.628, 21.878], [8.959, 3.717, 21.367], [7.972, 6.167, 16.862], [5.415, 10.114, 16.688], [10.273, 0.044, 16.545], [0.518, 7.75, 14.167], [3.616, 0.869, 19.902], [5.297, 9.796, 19.676], [2.846, 1.74, 18.393], [5.77, 5.808, 17.715], [3.209, 7.182, 17.643], [8.752, 9.879, 19.927], [5.388, 1.871, 20.053], [6.073, 4.02, 17.204], [2.706, 0.379, 12.421], [4.654, 3.654, 15.469], [3.38, 2.394, 14.305], [8.622, 9.448, 16.747], [7.039, 10.041, 21.838], [4.449, 5.32, 19.215], [1.654, 10.263, 20.05], [8.583, 4.993, 15.461], [7.474, 10.328, 15.54], [3.863, 4.751, 13.614], [0.973, 5.092, 12.23], [4.554, 6.438, 13.228], [9.319, 4.271, 19.463], [1.44, 8.281, 16.049], [3.05, 9.835, 17.579], [4.832, 8.158, 12.878], [7.129, 0.428, 17.962], [9.385, 8.436, 14.77]]}, "structure_after_r2SCAN": {"cell_angstrom": [10.5, 10.5, 31.0], "elements": "O O O O O O Si O Si Si Si O O O O O Si Si Si O O O O O O Si Si Si O O O Si O O O O Si O O O O Si O O O O Si Si O O Si Si O O Si O O O O O Si Si Si Si O O O Si O O O Si O O Hf O O Hf Hf Hf O O O Hf O O O O Hf O O O Hf O O Hf O O O O Hf O Hf O O Hf O O O O O O Hf Hf Hf O Hf Hf O O O Hf Hf O Hf O O O Hf O Hf O O O O O O O O Hf Hf O O Hf O U O U U O O Te O O O O O U O U O O O Te O O O U O O O O O O", "tags": "010001100100101110101101100111011110100001101111011100001100000110101010222211121121122122122121222111221222211122111111122211121211212121222211111111111111111111111111111111", "positions_angstrom": [[2.609, 7.785, 8.477], [9.746, 2.666, 9.969], [5.663, 5.964, 8.694], [4.306, 8.141, 6.528], [8.296, 1.01, 6.365], [7.349, 0.575, 12.917], [9.884, 1.066, 9.958], [8.242, 5.737, 7.689], [5.286, 4.387, 8.627], [10.481, 5.938, 11.244], [10.488, 8.053, 6.642], [6.395, 3.799, 7.618], [5.461, 2.132, 12.099], [2.153, 3.563, 5.908], [5.313, 3.772, 10.11], [1.729, 9.351, 10.205], [2.406, 4.628, 11.427], [8.825, 5.439, 6.202], [1.3, 8.025, 9.374], [3.838, 4.085, 7.965], [1.697, 4.204, 10.035], [3.185, 3.211, 11.666], [0.274, 1.742, 6.198], [4.283, 1.405, 9.884], [6.616, 6.235, 12.33], [6.728, 1.001, 6.695], [0.624, 3.317, 6.443], [3.276, 0.738, 13.878], [7.735, 6.961, 9.979], [6.194, 10.323, 10.686], [6.477, 1.127, 8.323], [5.464, 0.408, 9.383], [6.919, 5.662, 19.262], [8.716, 0.245, 10.675], [9.324, 3.683, 16.665], [6.797, 8.0, 7.712], [0.207, 3.873, 9.516], [1.538, 8.068, 6.124], [9.853, 0.628, 8.393], [2.889, 5.972, 6.453], [6.051, 10.086, 6.271], [2.899, 8.26, 16.696], [0.652, 0.905, 10.96], [4.785, 4.361, 5.548], [10.192, 5.774, 14.966], [3.471, 5.843, 11.402], [6.029, 1.368, 13.377], [1.463, 10.16, 11.594], [9.567, 6.902, 5.904], [9.803, 5.107, 10.05], [7.523, 10.177, 11.569], [7.758, 7.084, 11.597], [9.976, 4.324, 5.873], [4.895, 9.647, 8.593], [7.15, 6.618, 8.506], [6.222, 2.207, 5.711], [2.381, 0.136, 15.066], [0.929, 7.05, 10.594], [7.487, 4.775, 5.439], [0.604, 3.731, 7.997], [3.409, 4.463, 6.431], [5.507, 8.925, 7.274], [6.265, 3.812, 5.998], [4.494, 2.637, 10.928], [4.909, 0.269, 13.982], [0.049, 7.833, 8.294], [0.658, 9.241, 12.673], [2.859, 7.511, 6.893], [9.291, 6.604, 12.138], [9.984, 9.557, 6.293], [7.756, 8.652, 12.0], [9.77, 0.587, 6.786], [8.796, 3.223, 23.552], [1.803, 8.474, 23.559], [7.047, 9.888, 24.038], [3.547, 0.828, 25.566], [0.098, 4.518, 21.952], [10.228, 0.533, 20.297], [1.833, 3.422, 21.462], [5.298, 1.975, 25.14], [6.809, 7.147, 21.496], [5.69, 5.437, 14.923], [3.552, 8.519, 25.518], [1.581, 0.688, 16.829], [6.451, 8.422, 16.754], [1.8, 5.752, 23.75], [7.049, 6.079, 25.562], [0.518, 5.551, 18.045], [7.048, 4.638, 24.036], [1.799, 3.224, 23.555], [1.776, 3.871, 19.495], [5.301, 3.221, 23.554], [3.548, 9.887, 24.041], [1.637, 6.929, 20.395], [8.798, 8.472, 23.556], [9.1, 5.97, 18.701], [0.05, 6.078, 25.564], [5.297, 0.5, 23.752], [7.049, 0.829, 25.562], [9.324, 8.038, 17.842], [0.336, 3.37, 17.984], [0.132, 1.43, 18.603], [8.797, 1.976, 25.137], [3.55, 3.27, 25.512], [4.222, 6.947, 21.071], [1.801, 7.223, 25.142], [1.799, 0.502, 23.751], [0.048, 0.83, 25.564], [3.55, 6.077, 25.562], [8.339, 1.668, 20.549], [9.34, 6.882, 20.398], [3.602, 4.481, 21.839], [0.048, 9.889, 24.04], [3.549, 4.638, 24.036], [8.548, 8.278, 21.445], [1.354, 2.563, 16.508], [5.429, 5.345, 21.037], [2.337, 5.793, 18.991], [6.24, 2.526, 14.507], [3.519, 4.527, 16.54], [4.146, 8.363, 15.636], [5.299, 7.224, 25.138], [1.799, 1.975, 25.14], [0.048, 8.52, 25.515], [5.313, 8.483, 21.475], [3.516, 9.581, 21.823], [7.121, 4.396, 21.828], [8.798, 0.499, 23.75], [1.763, 8.54, 21.419], [5.297, 8.472, 23.553], [6.96, 0.374, 19.895], [0.167, 2.062, 21.447], [5.299, 5.75, 23.747], [4.791, 1.186, 16.584], [7.046, 8.521, 25.512], [2.22, 7.174, 13.697], [7.049, 3.272, 25.514], [2.868, 1.699, 21.234], [0.046, 3.271, 25.511], [0.048, 4.639, 24.037], [8.799, 7.224, 25.141], [8.799, 5.751, 23.75], [-0.04, 9.406, 21.88], [8.927, 3.459, 21.346], [8.024, 6.0, 16.819], [5.393, 9.974, 16.438], [10.254, -0.086, 16.51], [0.524, 7.677, 14.141], [3.589, 0.526, 19.829], [5.262, 9.521, 19.721], [2.806, 1.536, 18.428], [5.715, 5.603, 17.762], [3.145, 7.082, 17.752], [8.708, 9.646, 19.93], [5.312, 1.567, 19.979], [6.064, 3.876, 17.171], [2.744, 0.291, 12.411], [4.67, 3.656, 15.35], [3.446, 2.307, 14.255], [8.584, 9.306, 16.666], [6.984, 9.786, 21.835], [4.441, 5.058, 19.194], [1.601, 9.969, 19.986], [8.616, 4.859, 15.414], [7.496, 10.3, 15.481], [3.699, 4.836, 13.707], [0.997, 5.092, 12.234], [4.568, 6.464, 13.197], [9.297, 4.086, 19.454], [1.43, 8.19, 16.056], [3.152, 9.696, 17.519], [4.809, 8.164, 12.738], [7.067, 0.11, 17.935], [9.37, 8.328, 14.732]]}, "run_times": ["melt and quench of 2 cells with the learned potential PET-MAD, 64 runs (174 atoms): 2,227 to 6,177 s each on 4 vCPUs (AMD EPYC, Intel Xeon).", "r²SCAN relaxation, 127 runs (174 atoms): 573 to 6,241 s each on 16 vCPUs (AMD EPYC, Intel Xeon).", "HSE06 single point, 4 runs (174 atoms): 844 to 1,177 s each on 16 vCPUs (AMD EPYC)."]}